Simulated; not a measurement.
{"formula": "NbV4Ga", "space_group": "Cmmm", "property": "magnetocrystalline anisotropy and orbital moments", "method": {"name": "r²SCAN with spin–orbit coupling, in the projected form, by second variation, summed by tetrahedra", "program": "dft", "known_error": "On 20 ferromagnetic metals in our tests, given their measured structures and orders, it had the measured easy direction for 16 and the anisotropy constant within a factor of two for 10, but another order can reverse its sign. r²SCAN has no unique form for spins that can tilt. On 60 random magnets with small cells, in the DFT code but with smearing, older PAW data and coarser k-meshes, the spin–orbit part in its multicollinear form, which we trust less, differed from the projected form's by a median of 21%, and had the other sign for 6. In the projected form, second variation came within 10% of self-consistent runs for 56 of the 58 of those that had both."}, "notes": ["In the calculated order, spins are opposed in all of the V1–V2 pairs at 2.58 Å and in none of the V2–V2 pairs at 2.62 Å. An element's sites are numbered as they come in the structure. The real crystal's pattern can be another.", "The anisotropy is for 0 K, and includes the dipolar energy. We haven't tested the orbital moments against measurements.", "The remaining notes are on the crystal's structure and ground state.", "r²SCAN can give a metal moments that are too large, or that the real one lacks, and can choose the wrong order."], "caution": "The crystal's structure or ground state is in some doubt; see the notes after the results.", "structure": {"cell": {"a": 4.366, "b": 9.308, "c": 4.322}, "sites": [["Nb", "2a", 0, 0, 0], ["V", "4i", 0, 0.3232, 0], ["V", "4j", 0, 0.1726, 0.5], ["Ga", "2c", 0.5, 0, 0.5]], "relaxed_in": "r²SCAN", "starting_structure": "a calculated one from the Alexandria database"}, "values": {"anisotropy_constant_MJ_per_m3": 0.043, "anisotropy_energy_meV_per_magnetic_atom": 0.0059, "easy_axis": "b", "hard_axis": "c", "direction_is_clear_of_the_k_point_error": true, "orbital_moments_μB": {"spins along b": {"V1": -0.016, "V2": -0.018}, "spins along a": {"V1": -0.017, "V2": -0.022}}}, "ground_state": {"method": "r²SCAN", "program": "dft", "energy_above_hull_meV_per_atom": 95, "magnetic_order": "antiferromagnetic", "kind_of_order_is_decided_in_this_method": false}, "notes_on_the_results": {"notes": ["Spin–orbit coupling is added to the collinear state by second variation. In r²SCAN the spin moments within atomic spheres are V1 ±1.05, V2 ±1.22 μB.", "The easiest direction is b. Spins along a cost 0.0059 meV per magnetic atom more, and along c, the hardest, 0.0147. The barrier between the first two is K = 0.043 MJ/m³, to within about 0.010 from the k-points and how they are summed.", "In meV per magnetic atom, the energy along a less that along b is made of +0.0092 from spin–orbit coupling in second variation with smearing, +0.0027 from removing the smearing and −0.0060 from the dipolar fields between the atoms (without a sample's shape). Half the change in each element's spin–orbit energy is Nb −0.0003, V +0.0089, Ga +0.0006. That splits what two elements cause together equally between them, and would add up to the first part if second order were exact.", "Orbital moments are means over a site's atoms, projected on orthogonalised (Löwdin) atomic orbitals, in second variation, and positive where parallel to the atom's spin.", "The dipolar part is summed over the spin density of the run without spin–orbit coupling. It leaves out each atom's field on itself, taking an atom to be all the points that lie nearest to it.", "In its projected form, r²SCAN sees the spin density only along the direction that is being tested, so a tilt of the spins away from that direction has no exchange field.", "The finest k-mesh has 1,728 points. The directions' energies are summed on it by tetrahedra, which have no smearing but converge more slowly with the k-mesh. The density, the spin and orbital moments and the elements' shares have a Gaussian smearing of 0.1 eV. The PAW data and the cutoff, of 429 eV, are the defaults of the DFT code.", "The remaining notes are on the crystal's structure and ground state.", "The magnetic order is undecided, since the lowest states are too close to rank with confidence."]}, "run_times": {"this_property": ["r²SCAN single point (12 atoms, 216 k-points, spin-polarised): 80 s on 4 vCPUs (Intel Xeon).", "NumPy and SciPy, dipolar sum over the spin density: 12 s on 4 vCPUs (Intel Xeon).", "r²SCAN single point with force-theorem magnetic anisotropy, continued from the converged state (12 atoms, 216 k-points, 1,728-point k-mesh for the non-self-consistent bands, spin-polarised): 12 min on 4 vCPUs (Intel Xeon).", "Together these used 52 vCPU-minutes."]}}